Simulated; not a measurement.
{"formula": "LaYbS3", "space_group": "Pnma", "property": "band gap and magnetic moments under pressure", "method": {"name": "r²SCAN, from cells of slightly less and more volume with the shape and atoms relaxed, at 0 K", "program": "dft", "known_error": "In our tests of r²SCAN on nine mostly stiff crystals without moments, the gap's dE/d ln V was on average 1.0 eV from the measured one and its dE/dP 7 meV per GPa, though a soft crystal's error per GPa can be many times that, and those tests say nothing of a magnet's slopes."}, "notes": ["The remaining notes are on the crystal's structure and ground state.", "r²SCAN binds trivalent Yb too weakly, by about 0.6 eV for each Yb atom beyond its usual error, and divalent YbCl₂ by 0.4, in our tests against measurement. It also puts Yb's filled 4f levels too high, which narrows the gap of a compound of divalent Yb or closes it.", "The ground state's band edges weren't searched for again with spin–orbit coupling, so its gap with that may be too wide. The ground state's two gaps alone don't show whether spin–orbit coupling has inverted the bands.", "Beside the open 4f shell of trivalent Ce, Eu or Yb, the gap in r²SCAN usually opens at the 4f levels, and was 4 to 8 times too narrow in our tests on five oxides.", "r²SCAN can choose the wrong magnetic order, or give one to a crystal that really has none."], "caution": "Some of these results are doubtful; see the notes after them.", "values": {"gap_slope_with_pressure_meV_per_GPa": 5.0, "gap_slope_with_log_volume_eV": -0.33, "least_direct_gap_slope_with_log_volume_eV": -0.46, "log_moment_slope_with_log_volume": -0.04, "hydrostatic_bulk_modulus_GPa": 65.7}, "structure": {"cell": {"a": 7.418, "b": 9.958, "c": 6.665}, "sites": [["La", "4c", 0.0939, 0.25, 0.463], ["Yb", "4a", 0, 0, 0], ["S", "4c", 0.4531, 0.25, 0.6326], ["S", "8d", 0.1873, 0.5678, 0.6766]], "relaxed_in": "r²SCAN", "starting_structure": "a calculated one from the Materials Project"}, "ground_state": {"method": "r²SCAN", "program": "dft", "energy_above_hull_meV_per_atom": 67, "band_gap_eV": 0.07, "band_gap_with_spin_orbit_eV": 0.06, "magnetic_order": "antiferromagnetic", "kind_of_order_is_decided_in_this_method": false}, "notes_on_the_results": {"notes": ["With 1% less and more volume (steps of 0.01 in ln V), and the shape and atoms relaxed, in the same magnetic order, the pressure changes by +0.67 and −0.64 GPa, which is a bulk modulus of 65.7 GPa. Each 1% of volume changes a by 0.13%, b by 0.40% and c by 0.47%.", "The r²SCAN gap changes by +3 meV when squeezed and by −3 meV when stretched, so dE/d ln V is −0.33 eV and dE/dP is 5.0 meV per GPa.", "The least direct gap changes by +5 meV when squeezed and by −5 meV when stretched, so its dE/d ln V is −0.46 eV and its dE/dP is 7.1 meV per GPa.", "The integral of the spin density's size, which is 0.19 μB per atom, changes by +0.04% when squeezed and by −0.04% when stretched, so d ln m/d ln V is −0.04.", "Its elastic constants didn't settle whether the structure is mechanically stable, and these results are for it with its symmetry kept.", "A slope of under 1 eV in the volume is within the method's error, so even its sign is unsure.", "Spin–orbit coupling may invert the bands, and these values, which leave it out, could then be far off.", "The remaining notes are on the crystal's structure and ground state.", "The crystal's relaxation began in space group Pna2_1 with 20 atoms in the primitive cell, and ended within 0.03 Å of the higher symmetry of space group Pnma.", "Another structure of this formula, a measured one (COD 1532896) in space group Cmcm, lies 15 meV per atom below the crystal.", "The magnetic order is undecided, since the lowest states are too close to rank with confidence."]}, "run_times": {"this_property": ["r²SCAN relaxation in a fixed cell, 6 runs (40 atoms, 108 k-points, spin-polarised): from 8.4 min (1 step) to 87 min (5 steps) on 16 vCPUs, summing to 6.0 h.", "r²SCAN relaxation in a fixed cell (40 atoms, 108 k-points, spin-polarised, 8 steps): 2.4 h on 32 vCPUs (Intel Xeon).", "r²SCAN relaxation in a fixed cell, with its SCF unconverged (40 atoms, 108 k-points, spin-polarised): 17 min on 16 vCPUs (AMD EPYC).", "r²SCAN single point with band energies, 3 runs (40 atoms, 108 k-points, spin-polarised): from 3.2 min (bands at 81 k-points) to 9.9 min (bands at 111 k-points) on 16 vCPUs, summing to 21 min.", "Together these used 183 vCPU-hours."]}}